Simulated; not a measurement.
{"formula": "C12H20N14Ni", "space_group": "P-1", "property": "effective masses", "method": {"name": "r²SCAN+rVV10 without spin–orbit coupling or phonons, as the bare bands' conductivity masses, averaged over each edge's carriers at 300 K", "program": "The DFT code and BoltzTraP2 26.3.1"}, "notes": ["A carrier's mass is the harmonic mean over directions.", "The distance to the next band is the least at one k-point, among the states within 0.1 eV of the edge.", "A density-of-states mass is that of one band with both spins which would hold as many carriers.", "The moments are held in their order, which a real crystal may have lost at 300 K. Another order, even of nearly the same energy, can halve or double a heavy mass.", "Coordinates of k are in the reciprocal axes of the conventional cell.", "The remaining notes are on the crystal's structure and ground state.", "r²SCAN makes azides too stable beside N₂. So an azide can seem stable though the real one would release energy by giving off N₂.", "Without a U, the gap in r²SCAN+rVV10 of a compound with moments on an open d shell can be several times too narrow.", "r²SCAN+rVV10 can choose the wrong magnetic order, or give one to a crystal that really has none."], "caution": "Some of these results are doubtful; see the notes after them.", "values": {"electron_mass_mₑ": 1.8, "electron_masses_by_direction_mₑ": {"at 11° from the normal to the ac plane": 0.97, "at 13° from a": 2.4, "at 23° from [101]": 4.6}, "electron_density_of_states_mass_mₑ": 1.7, "effective_density_of_conduction_states_at_300_K_per_cm3": 5.4e+19, "conduction_bottom_at": "zone-boundary point k = (0.5, 0, −0.5)", "distance_to_the_next_conduction_band_of_its_spin_eV": 0.33, "distance_to_the_conduction_bottom_of_the_other_spin_eV": 0.02, "hole_mass_mₑ": 5.0, "hole_masses_by_direction_mₑ": {"at 4° from [101]": 2.1, "at 15° from [10−1]": 12, "at 11° from the normal to the ac plane": 36}, "hole_density_of_states_mass_mₑ": 5.2, "effective_density_of_valence_states_at_300_K_per_cm3": 3e+20, "valence_top_at": "zone-boundary point k = (0.5, 0, −0.5)", "distance_to_the_next_valence_band_of_its_spin_eV": 0.04, "distance_to_the_valence_top_of_the_other_spin_eV": 0.03}, "structure": {"cell": {"a": 7.137, "b": 7.692, "c": 8.059, "alpha": 97, "beta": 102.28, "gamma": 111.88}, "sites": [["Ni", "1a", 0, 0, 0], ["C", "2i", 0.0818, 0.6204, 0.851], ["C", "2i", 0.2731, 0.5715, 0.918], ["C", "2i", 0.3058, 0.8483, 0.0827], ["C", "2i", 0.3721, 0.2907, 0.3499], ["C", "2i", 0.3879, 0.0305, 0.2106], ["C", "2i", 0.4203, 0.7207, 0.5541], ["N", "2i", 0.0218, 0.7907, 0.4128], ["N", "2i", 0.0647, 0.1552, 0.694], ["N", "2i", 0.1195, 0.7934, 0.9773], ["N", "2i", 0.1533, 0.1009, 0.8047], ["N", "2i", 0.2754, 0.1299, 0.197], ["N", "2i", 0.4054, 0.7317, 0.0683], ["N", "2i", 0.4384, 0.9009, 0.6546], ["H", "2i", 0.0664, 0.4974, 0.1562], ["H", "2i", 0.069, 0.6519, 0.7212], ["H", "2i", 0.2275, 0.4348, 0.9586], ["H", "2i", 0.263, 0.2731, 0.4302], ["H", "2i", 0.2783, 0.6001, 0.5559], ["H", "2i", 0.3583, 0.5655, 0.8217], ["H", "2i", 0.3164, 0.9405, 0.6425], ["H", "2i", 0.3987, 0.4264, 0.309], ["H", "2i", 0.4105, 0.7291, 0.4185], ["H", "2i", 0.4325, 0.2177, 0.8896]], "relaxed_in": "r²SCAN+rVV10", "starting_structure": "a measured one from the Crystallography Open Database"}, "ground_state": {"method": "r²SCAN+rVV10", "program": "dft", "energy_above_hull_meV_per_atom": 217, "magnetic_order": "ferromagnetic", "kind_of_order_is_decided_in_this_method": false}, "notes_on_the_results": {"notes": ["The remaining notes are on the crystal's structure and ground state.", "Its volume ends 6% smaller than in the measured structure from which it began. The calculation leaves out thermal and zero-point expansion.", "The magnetic order is undecided, since the lowest states are too close to rank with confidence. The spins lie 7.1 Å or more apart and hardly couple, so they would be paramagnetic at all but the lowest temperatures.", "The gap depends on the order: in r²SCAN+rVV10 and on the same k-points, another state, with opposed spins and no net moment, has a gap that is 0.09 eV wider."], "on_the_method": {"known_error": "We have no test on magnets or on crystals of molecules or on bands as narrow as its holes', whose masses depend strongly on the functional, and whose real carriers often hop as small polarons."}}, "run_times": {"this_property": ["r²SCAN+rVV10 single point with band energies, 5 runs (47 atoms, 112 k-points, spin-polarised): from 33 s (bands at 283 k-points) to 1.9 min (bands at 320 k-points) on 16 vCPUs, summing to 5.6 min.", "BoltzTraP2, band interpolation and Boltzmann transport (47 atoms, 11 bands, 595 irreducible k-points): 10 s on 4 vCPUs (AMD EPYC).", "Together these used 91 vCPU-minutes."]}}